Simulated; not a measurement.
{"film": "amorphous In–Ga–Zn oxide (In:Ga:Zn = 4:1:1)", "defect": "one added H", "method": "Plane-wave PAW DFT in VASP 6.6.1, with the potentials In_d, Ga_d_GW, Zn, O and H, at 450 eV, in a periodic amorphous cell of about 72 metal atoms, made self-consistent at the one k-point (¼, ¼, ¼). Each run begins with a rough one in PBEsol, which in a charged cell gives a BRMIX warning, as it starts from neutral atoms. Every run is a single point at a structure that r²SCAN relaxed in our DFT code, in a cell that a learned potential had quenched. A defect's structure is a minimum from a search about one site. It needn't be the lowest there, nor its charge the stable one. The cell has one defect for about 100 O, and a uniform background cancels any charge. Its O are matched to the perfect film's by the least movement, which also names any vacant site, and a distance from the defect is from the nearest of that site and its H. r²SCAN and LAK are meta-GGAs, and HSE06 is a screened hybrid. A shift is a core electron's binding energy, as XPS sees it, less its element's mean in the perfect cell. An initial-state shift has no hole, and is that of the depth of r²SCAN's 1s level, for the metals too. A shift with the hole comes from the cost in total energy of taking an electron from one atom's O 1s, In 3d, Ga 2p or Zn 2p shell and out of the cell, while the valence electrons relax, without spin, and the atoms and the other core electrons are held. That cost less the 1s level's depth is set against its mean over eight O, or two atoms of that metal, drawn at random from the perfect cell, and the difference is added to the initial-state shift. A defect's cell is aligned with the perfect one on the levels of the half of the atoms that lie furthest from the defect. The atoms described are any hydroxyl's O, the nearest metal to any H on metal and, where electrons are trapped, the nearby metal or pair of metals whose spheres gain most s electrons in r²SCAN. Beside an H, those must also match the metals that hold the electrons in our DFT code. If that leaves no O or no metal, the most changed one is added, which is that within 4 Å whose 1s level the defect moves most, up or down. In, Ga and Zn count as bonded to O within 2.65, 2.35 and 2.5 Å, and to H within 2.45, 2.2 and 2.25, and H to O within 1.3.", "film's_making": "The film is modelled by 7 cubic, periodic and stoichiometric cells of 174 atoms, with no surface and no hydrogen of their own. A learned potential cooled each from a melt, at 10 K/ps from 1,900 to 700 K, at no pressure. 1 more of this film's cells was dropped for beginning to crystallise. r²SCAN relaxed the cells to zero pressure, though a cube keeps a shear stress of about 1 GPa, and aged them: it put a vacancy (neutral, and +2) or a proton at each O, or a hydride beside each metal atom, relaxed, undid that and relaxed again, and kept any form that was over 0.04 eV lower with no O–O or metal–metal bond. A wider search can still find lower ones. A sputtered or ALD film isn't made so, and its structure may differ.", "known_errors": "An initial-state shift can have the wrong sign beside a defect: in our first 450 or so defects, r²SCAN's hole added 0.4 to 1.0 eV at a hydroxyl, and took 0.3 to 1.0 eV from a metal with trapped electrons, 0.2 ± 0.1 from a hydride's metal and 0.1 ± 0.2 from an O beside a vacancy. Beside a charged defect that was alone, with no free carriers, the shifts would be roughly 0.2 eV higher for each positive charge and lower for each negative one, which can be 100% of them, and that isn't added. The few drawn atoms leave the zero of the shifts with a hole unsure by about 0.04 eV, or 8% of a shift of 0.5 eV. In five defects' cells, a cutoff of 600 eV or four k-points moved r²SCAN's shifts by at most 0.01 eV, or 2% of their mean size. Between gases, such shifts were within about 5% of those of PySCF with all electrons, though each metal had only two or three gases. No larger cell was tried, and no second code has repeated a film.", "lab_check": "Against hydroxyls' measured O 1s shifts in eight crystalline hydroxides and oxyhydroxides, r²SCAN's were 14% (0.16 eV) off on average, mostly too small, which passes our bar of 25%. LAK's and HSE06's were 12% off. In amorphous InGaZnO₄, ZnGa₂O₄ and ZnAl₂O₄, seven separations of O 1s from a metal's line, less the same in that metal's own oxide, were 92% (0.23 eV) off in r²SCAN, which misses that bar, though the sources themselves scatter by 0.1 to 0.3 eV. The shifts of metal–metal bonds in GaSe and InSe had the right sign and were 33% too small, but are too few for a test. No shift at a vacancy or a hydride was checked.", "series": "XPS shifts: added H atoms in amorphous In–Ga–Zn oxide (In:Ga:Zn = 4:1:1)", "cell": {"name": "cell 3, site 163", "atoms_with_no_defect": "In48 Ga12 Zn12 O102", "side_Å": 13.18, "film's_density_g/cm³": 6.37}, "charge": "−1", "hydrogen_is": "H on metal", "atoms_within_4_Å_of_the_defect_or_described_below,_by_their_numbers_in_this_cell,_xyz_in_Å": "H 174: 0.00 0.00 0.00; Zn 68: 0.87 0.07 -1.50; In 37: 1.39 -1.74 0.65; In 40: -1.85 -0.71 1.31; In 17: 0.97 1.65 1.58; O 142: 2.38 0.25 0.70; O 126: 1.12 -1.89 -1.46; O 120: -0.67 -2.41 0.83; O 163: -0.62 0.48 2.54; O 87: -0.28 1.23 -2.50; O 145: -2.74 0.65 0.10; O 119: -0.10 2.88 0.19; In 4: -1.62 2.28 -1.15; O 161: -1.59 -1.40 -2.41; In 9: -0.71 -3.05 -1.34; O 74: 2.56 1.08 -2.11; O 133: 1.66 -1.73 2.74; In 28: -3.33 -0.71 -1.50", "about_this_form": ["This form came from a search for H on metal, which usually isn't the lowest at this charge: in r²SCAN a hydroxyl beside a metal–metal bond is often lower.", "The film doesn't go back once this defect is undone, so its changes include a lasting rearrangement."], "atoms": [{"line": "O 1s of atom 163", "is": "the most changed O within 4 Å", "neighbours_(and_how_many_O_each_metal_has)": "In at 2.10 Å (5 O), In at 2.20 Å (6 O), In at 2.24 Å (6 O), In at 2.25 Å (6 O)", "from_the_defect_Å": 2.66, "in_the_perfect_film": "In at 2.09 Å (5 O), In at 2.10 Å (6 O), In at 2.12 Å (6 O), In at 2.36 Å (6 O)", "moved_from_there_Å": 0.28, "initial-state_shift_in_r²SCAN_eV": 0.29, "of_which_the_change_from_the_perfect_film_eV": 0.88, "shift_with_the_hole_eV": {"r²SCAN": 0.18, "LAK": 0.17, "HSE06": 0.19}}, {"line": "Zn 2p of atom 68", "is": "the nearest metal to an H on metal", "neighbours": "O at 1.92, 1.98 and 2.06 Å; H at 1.74 Å; nearest metal Zn at 2.74 Å", "from_the_defect_Å": 1.74, "in_the_perfect_film": "O at 1.94, 1.97, 2.01 and 2.03 Å; nearest metal Zn at 2.70 Å", "moved_from_there_Å": 0.65, "initial-state_shift_in_r²SCAN_eV": 0.46, "of_which_the_change_from_the_perfect_film_eV": 0.57, "shift_with_the_hole_eV": {"r²SCAN": 0.06, "LAK": 0.03, "HSE06": 0.05}}], "other_atoms_within_4_Å": {"columns": "the atom (and its neighbours), its distance from the defect in Å, its initial-state shift in r²SCAN, and the change in that from the perfect film, in eV", "rows": ["In 37 (5 O and 1 H, was 6 O) 2.32 0.36 0.45", "In 40 (5 O and 1 H, was 5 O) 2.37 0.51 0.81", "In 17 (6 O) 2.48 0.36 0.69", "O 142 (In4, was In3Zn) 2.50 0.51 0.57", "O 126 (In3Zn) 2.64 0.35 0.22", "O 120 (In4) 2.64 0.70 0.46", "O 87 (InZn3) 2.80 -0.20 -0.05", "O 145 (In4, was In3) 2.82 -0.09 0.53", "O 119 (In3Zn) 2.89 0.16 0.24", "In 4 (6 O) 3.02 -0.32 -0.06", "O 161 (In3Zn) 3.21 0.10 -0.18", "In 9 (6 O) 3.41 0.17 0.20", "O 74 (InGaZn2) 3.49 0.12 -0.10", "O 133 (In4) 3.64 -0.06 0.40", "In 28 (6 O) 3.72 -0.22 0.06"]}, "initial-state_shifts_in_r²SCAN_of_the_cell's_102_O": {"mean_change_from_the_perfect_film_of_the_10_within_4_Å_eV": 0.3, "greatest_eV": {"here": 0.97, "at_the_same_sites_in_the_perfect_film": 0.9}, "number_over_+0.8_eV": {"here": 3, "at_the_same_sites_in_the_perfect_film": 2}}, "rough_addition_to_the_shifts_beside_the_defect_if_it_were_alone,_with_no_background_or_free_carriers,_as_a_point_charge_in_the_film's_calculated_static_permittivity_eV": -0.18, "mean_seconds_for_one_hole_on_16_vCPUs,_with_the_last_two_starting_from_r²SCAN's_orbitals": {"the start in PBEsol": 247, "r²SCAN": 388, "LAK": 578, "HSE06": 2556}, "run_times": ["r²SCAN ground state, with core levels and field gradients, in VASP, 2 runs (174 to 175 atoms): 400 to 561 s each on 16 vCPUs (AMD EPYC).", "single points with a core hole in r²SCAN, then LAK, then HSE06, in VASP, 2 runs (175 atoms): 3,569 to 3,971 s each on 16 vCPUs (AMD EPYC).", "LAK ground state, with core levels and field gradients, in VASP (175 atoms): 1,085 s on 16 vCPUs (AMD EPYC).", "HSE06 ground state, with core levels and field gradients, in VASP (175 atoms): 4,032 s on 16 vCPUs (Intel Xeon)."]}